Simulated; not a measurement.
{"title": "On MnCl₂(10-14), one Mn atom takes 1 I in exchange for the surface's halide", "sort": "ligand exchange", "process": "A model of a step in thermal atomic layer etching. Materials and reagents are varied systematically, so this pair needn't be a known or workable etch.", "surface": "MnCl₂(10-14). The reacting atom is one of the top Mn atoms, chosen for its low coordination. It starts with 5 Cl as neighbours, of which no Cl is terminal.", "notation": "Each energy is that of its equation's right side less the left, so it's negative where energy is released. What isn't in square brackets is a gas.", "series": [{"series": "On chlorides, heavier halides and chlorinated surfaces, a metal atom takes 1 I in exchange for the surface's halide", "what_changes": "the surface", "here": "MnCl₂(10-14)"}, {"series": "On the (10-14) face of a dichloride of the CdCl₂ type, a metal atom takes 1 I in exchange for the surface's halide", "what_changes": "the compound", "here": "MnCl₂"}, {"series": "On MnCl₂(10-14), one Mn atom takes 1 of an anionic ligand in exchange for the surface's halide", "what_changes": "the ligand", "here": "I"}, {"series": "On MnCl₂(10-14), one Mn atom takes one I after another", "what_changes": "their number", "here": 1}], "method": {"slab": "The slab was cut from the crystal, at r²SCAN+rVV10's lattice, as a stoichiometric and nonpolar one whose ending the learned potential PET-MAD chose. Both its sides were relaxed in r²SCAN+rVV10 before its lowest atoms were held. Its ions start in high spin, all parallel. The searches for lower electronic states keep that order, and no Hubbard U is used. For this record DFT relaxed all but the 18 held atoms of the slab's 72 (Mn₂₄Cl₄₈), in a periodic cell of 13.15 by 13.15 Å at 66° (1.58 nm²) that is 27.5 Å high.", "dft": "Plane-wave PAW DFT in our DFT code, with a cutoff of 570 eV (around which the plane waves fade out), the Γ point alone, Gaussian smearing of 0.02 eV and a dipole correction. Each gas is one molecule in a box, at the same cutoff. Structures were converged on r²SCAN+rVV10's own forces, to 0.03 eV/Å unless a doubt says otherwise, by our optimiser, in which a learned potential only chooses the next point. Each energy is then a single point with a search for lower electronic states, magnetic ones included. The values in HSE06-D3(BJ), rev-vdW-DF2, RPBE and ωB97M-V are such single points on r²SCAN+rVV10's structures, and not those methods' own minima or saddles. RPBE has no dispersion term, so can put a state that dispersion binds, as it does a large adsorbed molecule, far too high.", "search": "Each changed surface was searched with the potential PET-MAD-S 1.6, learned from r²SCAN without spin, with D3(BJ) added, in 144 to 480 relaxations from random starts, short hot dynamics, ligands placed anew and hops of anions. That potential was shown Mg in place of Mn. The lowest forms were then annealed and ranked again by a second learned potential, for further starts. Only forms in which every ligand is whole and bonded to the reacting atom, and no other metal atom has moved by over 1.6 Å, were counted. Those counts include a deeper search, from new starts and with more moves of anions, for the surface without its Mn atom and 2 Cl. The vacancy was also searched without the limit on moves, which gained 0.1 eV at most. Molecules' shapes and spins were searched with the learned potential OrbMol-v2. DFT relaxed the lowest one or few of each, and its own lowest is given. A lower form may exist.", "crystal": "The bulk crystal is MnCl₂ in the space group R-3m, relaxed in r²SCAN+rVV10, with a 7×7×7 mesh of k-points. It starts as a ferromagnet, and its largest moment in μB ends at 4.6 in HSE06-D3(BJ), 4.6 in RPBE, 4.5 in rev-vdW-DF2, 4.6 in r²SCAN+rVV10 and 4.6 in ωB97M-V."}, "known_errors": ["This sort missed our check against the temperatures at which chlorosilanes and TiCl₄ begin to etch fluoride powders, which tests only an order. Over 17 cases, the energy of an atom's whole removal from one flat face in r²SCAN+rVV10 put 28 of 38 like pairs (74%) in the measured order, where the mark was 75% and chance gives 50%. Those cases rest on seven slabs, and no other ligand or sort of surface was tested.", "A search with twice the effort and another seed led DFT to a form of one of the changed surfaces over 0.1 eV lower in 11 of 46 repeated cases (by up to 1.33 eV). Those repeats were made without any deeper search. On halides, slabs with 1.5 to 2.1 times the atoms changed 12 cases' energies by 0.076 eV on average (2.1% of their mean size), and by at most 0.22. VASP, on the same structures and where it found the same total moments, changed 26 cases' energies by 0.035 eV on average (1.3% of their mean size), and by at most 0.18. A finer k-mesh changed 24 cases' energies by 0.007 eV on average (0.2% of their mean size), and by at most 0.08.", "With two or more ligands on the atom, one search alone can miss a far lower form. ", "Molecules and crystals passed our check of the changes between like cases, against measured or tabulated enthalpies, which include the vibrations that these energies lack. r²SCAN+rVV10's mean errors, with their shares of the enthalpies' mean size, were 0.17 eV (5%) for 19 sublimations of halides, 0.10 eV (9%) for 13 gaseous dimers and adducts, 0.31 eV (33%) for 9 gas reactions that each exchange two to four F for Cl (half of it from InF₃ alone) and 0.33 eV (35%) for 4 reactions that form gaseous acetylacetonates. In the first two groups its values mostly lie above the enthalpies. On r²SCAN+rVV10's structures the four shares were 4, 8, 50 and 52% in HSE06-D3(BJ); 11, 10, 39 and 46% in rev-vdW-DF2; 43, 42, 41 and 53% in RPBE; 4, 5, 35 and 24% in ωB97M-V.", "Energies are electronic ones, extrapolated to no smearing, with no zero-point, thermal or entropy terms and no spin–orbit coupling. They hold for this slab and coverage, and the slab's size wasn't varied for this case.", "These are differences between minima. No barrier was calculated, nor any decomposition of the ligands, and each gas is the one written molecule, though some would condense or form larger ones."], "values": [{"quantity": "energy to take up the last ligand from its acid", "definition": "[the starting surface] + HI → [the surface with 1 I on its Mn atom and 1 Cl fewer] + HCl", "eV": {"r²SCAN+rVV10": -0.08, "HSE06-D3(BJ)": -0.21, "rev-vdW-DF2": -0.08, "RPBE": 0.02, "ωB97M-V": -0.1}, "agreement": "The 4 methods with dispersion agree on the sign, and span 0.13 eV."}, {"quantity": "energy for the atom to leave with its ligands", "definition": "[the surface with 1 I on its Mn atom and 1 Cl fewer] → [the surface without its Mn atom and 2 Cl] + MnClI", "eV": {"r²SCAN+rVV10": 2.78, "HSE06-D3(BJ)": 3.06, "rev-vdW-DF2": 2.31, "RPBE": 0.93, "ωB97M-V": 3.05}, "agreement": "The 4 methods with dispersion agree on the sign, and span 0.75 eV, or 27% of r²SCAN+rVV10's value. RPBE, without dispersion, has the same sign as r²SCAN+rVV10."}, {"quantity": "energy for the atom to leave as its plain halide", "definition": "[the starting surface] → [the surface without its Mn atom and 2 Cl] + MnCl₂", "eV": {"r²SCAN+rVV10": 2.81, "HSE06-D3(BJ)": 3.01, "rev-vdW-DF2": 2.31, "RPBE": 1.07, "ωB97M-V": 3.09}, "agreement": "The 4 methods with dispersion agree on the sign, and span 0.78 eV, or 28% of r²SCAN+rVV10's value. RPBE, without dispersion, has the same sign as r²SCAN+rVV10."}, {"quantity": "energy of the whole removal from this site", "definition": "[the starting surface] + HI → [the surface without its Mn atom and 2 Cl] + MnClI + HCl", "eV": {"r²SCAN+rVV10": 2.7, "HSE06-D3(BJ)": 2.85, "rev-vdW-DF2": 2.22, "RPBE": 0.96, "ωB97M-V": 2.95}, "agreement": "The 4 methods with dispersion agree on the sign, and span 0.73 eV, or 27% of r²SCAN+rVV10's value. RPBE, without dispersion, has the same sign as r²SCAN+rVV10."}, {"quantity": "energy of the whole removal from the bulk crystal", "definition": "[one Mn atom's share of the bulk crystal] + HI → MnClI + HCl", "eV": {"r²SCAN+rVV10": 2.18, "HSE06-D3(BJ)": 2.25, "rev-vdW-DF2": 1.81, "RPBE": 0.75, "ωB97M-V": 2.33}, "agreement": "The 4 methods with dispersion agree on the sign, and span 0.52 eV, or 24% of r²SCAN+rVV10's value. RPBE, without dispersion, has the same sign as r²SCAN+rVV10."}], "states": {"about": "All of these are r²SCAN+rVV10's, unless a key names another method. An atom's number is its place in the cell, and a bonded neighbour is any atom within about 1.3 times the sum of the covalent radii. Atoms' moments are Hirshfeld's. A slab's gap and edges are those of the whole thin slab at its k-points, surface states and underside included, so they aren't the material's own. Where a molecule has no bound empty level, its LUMO is a state of its box. The dipole is the whole cell's, and is positive where its positive end is on top. Numbers differ from state to state. Positions are those of the reacting atom, its ligands and their bonded neighbours, or of the atoms around a vacancy, with the vacuum along +z.", "each": [{"state": "the starting surface", "formula": "Mn₂₄Cl₄₈", "bonded_neighbours_Å": {"Mn10": "Cl62 2.41, Cl61 2.41, Cl28 2.46, Cl59 2.59, Cl60 2.59"}, "bonds_that_tie_it_to_the_surface_Å": {"Mn10": [2.41, 2.41, 2.46, 2.59, 2.59]}, "bader_charges_e": {"Mn10": 1.41}, "moments_muB": {"cell": 120.0, "Mn10": 4.63, "sizes on the other Mn": "4.61 to 4.63"}, "gap_eV": {"r²SCAN+rVV10": 2.5, "HSE06-D3(BJ)": 4.2}, "band_edges_from_the_vacuum_eV": {"r²SCAN+rVV10": {"highest_filled": -6.2, "lowest_empty": -3.71}, "HSE06-D3(BJ)": {"highest_filled": -7.09, "lowest_empty": -2.89}}, "dipole_e_Å": 0.0, "positions_Å": "Mn10 12.88 0.41 13.81; Cl28 13.06 0.14 11.37; Cl59 15.41 -0.12 13.95; Cl60 12.34 -2.12 13.95; Cl61 13.61 2.65 14.31; Cl62 10.54 0.65 14.31"}, {"state": "the surface with 1 I on its Mn atom and 1 Cl fewer", "formula": "Mn₂₄ICl₄₇", "other_starts_relaxed_by_dft_lie_higher_by_eV": [0.0, 0.34, 1.06], "bonded_neighbours_Å": {"Mn10": "Cl61 2.43, Cl28 2.47, Cl59 2.55, Cl60 2.60, I72 2.75"}, "bonds_that_tie_it_to_the_surface_Å": {"Mn10": [2.43, 2.47, 2.55, 2.6]}, "ligands'_bonds_to_metal_atoms_Å": ["I: I72–Mn10 2.75, I72–Mn15 2.74"], "rise_from_its_starting_place_Å": 0.08, "bader_charges_e": {"Mn10": 1.35, "I72": -0.56}, "moments_muB": {"cell": 120.0, "Mn10": 4.63, "I72": 0.17, "sizes on the other Mn": "4.60 to 4.63"}, "gap_eV": {"r²SCAN+rVV10": 2.36, "HSE06-D3(BJ)": 3.94}, "band_edges_from_the_vacuum_eV": {"r²SCAN+rVV10": {"highest_filled": -6.11, "lowest_empty": -3.75}, "HSE06-D3(BJ)": {"highest_filled": -6.89, "lowest_empty": -2.94}}, "dipole_e_Å": -0.04, "positions_Å": "Mn10 12.98 0.38 13.89; Mn15 9.78 -1.70 13.89; Cl28 13.06 0.16 11.43; Cl59 15.48 -0.13 13.96; Cl60 12.37 -2.15 13.94; Cl61 13.69 2.67 14.29; I72 10.44 0.78 14.85"}, {"state": "HI", "formula": "HI", "bonded_neighbours_Å": {"H1": "I2 1.61"}, "bader_charges_e": {"H1": -0.06, "I2": 0.06}}, {"state": "HCl", "formula": "HCl", "bonded_neighbours_Å": {"H1": "Cl2 1.28"}, "bader_charges_e": {"H1": 0.29, "Cl2": -0.29}}, {"state": "the surface without its Mn atom and 2 Cl", "formula": "Mn₂₃Cl₄₆", "bonded_neighbours_Å": {"Cl27": "Mn22 2.41, Mn23 2.41", "Cl58": "Mn21 2.30, Mn22 2.53", "Cl59": "Mn14 2.30, Mn23 2.53", "Mn22": "Cl27 2.41, Cl58 2.53, Cl52 2.53, Cl57 2.61, Cl48 2.61, Cl46 2.66", "Mn23": "Cl27 2.41, Cl59 2.53, Cl52 2.53, Cl44 2.61, Cl55 2.61, Cl50 2.66", "Mn21": "Cl58 2.30, Cl63 2.35, Cl57 2.43, Cl56 2.44", "Mn14": "Cl59 2.30, Cl60 2.35, Cl44 2.43, Cl45 2.44"}, "moments_muB": {"cell": 115.0, "sizes on the other Mn": "4.60 to 4.63"}, "gap_eV": {"r²SCAN+rVV10": 2.47, "HSE06-D3(BJ)": 4.17}, "dipole_e_Å": 0.17, "positions_Å": "Mn14 9.83 -2.12 13.86; Mn21 16.43 2.19 13.86; Mn22 15.44 -0.28 11.58; Mn23 12.49 -2.21 11.58; Cl27 13.07 0.13 11.41; Cl58 15.49 0.10 14.08; Cl59 12.12 -2.10 14.08"}, {"state": "MnClI", "formula": "MnICl", "bonded_neighbours_Å": {"Mn1": "Cl2 2.17, I3 2.50"}, "bader_charges_e": {"Mn1": 1.2, "Cl2": -0.65, "I3": -0.55}, "moments_muB": {"molecule": 5.0, "Mn1": 4.76, "Cl2": 0.13}, "homo_lumo_gap_eV": {"r²SCAN+rVV10": 3.18, "HSE06-D3(BJ)": 4.04}, "positions_Å": "Mn1 8.06 7.97 8.66; Cl2 8.80 7.55 10.65; I3 7.21 8.45 6.35"}, {"state": "MnCl₂", "formula": "MnCl₂", "bonded_neighbours_Å": {"Mn1": "Cl2 2.16, Cl3 2.16"}, "bader_charges_e": {"Mn1": 1.31, "Cl3": -0.66}, "moments_muB": {"molecule": 5.0, "Mn1": 4.75, "Cl2": 0.13, "Cl3": 0.13}}]}, "run_times": ["r²SCAN+rVV10 relaxation in our DFT code, with the learned potential PET-MAD choosing the steps, 7 runs (69 to 72 atoms): 179 to 760 s each on 16 vCPUs (AMD EPYC, Intel Xeon).", "r²SCAN+rVV10 single point in our DFT code, with a search for lower electronic states, 7 runs (69 to 72 atoms): 123 to 402 s each on 16 vCPUs (AMD EPYC, Intel Xeon).", "search for low forms with the learned potential PET-MAD and D3(BJ), 5 runs (69 to 72 atoms): 427 to 1,474 s each on 16 vCPUs (AMD EPYC, Intel Xeon).", "search for low forms with the learned potential PET-MAD and D3(BJ) (72 atoms): 858 s on 32 vCPUs (AMD EPYC).", "rev-vdW-DF2 single point in our DFT code, with a search for lower electronic states, 4 runs (69 to 72 atoms): 45 to 89 s each on 16 vCPUs (AMD EPYC, Intel Xeon 6975P-C).", "RPBE single point in our DFT code, with a search for lower electronic states, 4 runs (69 to 72 atoms): 33 to 190 s each on 16 vCPUs (AMD EPYC, Intel Xeon).", "HSE06-D3(BJ) single point in our DFT code, with a search for lower electronic states, 3 runs (69 to 72 atoms): 20 to 24 s each on one H200.", "ωB97M-V single point in our DFT code, with a search for lower electronic states, 2 runs (69 to 72 atoms): 53 to 66 s each on one H200.", "anneals by molecular dynamics, and relaxations with a learned potential, and not DFT, 3 runs (69 to 72 atoms): 59 to 120 s each on one shared H100.", "HSE06-D3(BJ) single point in our DFT code, with a search for lower electronic states (72 atoms): 475 s on 16 vCPUs (AMD EPYC).", "ωB97M-V single point in our DFT code, with a search for lower electronic states (72 atoms): 1,996 s on 16 vCPUs (AMD EPYC).", "search for a molecule's low forms with the learned potential OrbMol-v2, 4 runs (2 to 3 atoms): 9 to 31 s each on 8 vCPUs (AMD EPYC, Intel Xeon).", "r²SCAN+rVV10 relaxation of a molecule in our DFT code, with the learned potential OrbMol-v2 choosing the steps, 4 runs (2 to 3 atoms): 12 to 96 s each on 16 vCPUs (AMD EPYC).", "r²SCAN+rVV10 single point of a molecule in our DFT code, with a search for lower electronic states, 4 runs (2 to 3 atoms): 37 to 142 s each on 8 vCPUs (AMD EPYC, AMD EPYC 9755).", "rev-vdW-DF2 single point of a molecule in our DFT code, with a search for lower electronic states, 4 runs (2 to 3 atoms): 21 to 78 s each on 8 vCPUs (AMD EPYC, AMD EPYC 9755).", "RPBE single point of a molecule in our DFT code, with a search for lower electronic states, 4 runs (2 to 3 atoms): 9 to 58 s each on 8 vCPUs (AMD EPYC, Intel Xeon).", "HSE06-D3(BJ) single point of a molecule in our DFT code, with a search for lower electronic states, 2 runs (2 atoms): 17 to 23 s each on 8 vCPUs (AMD EPYC).", "ωB97M-V single point of a molecule in our DFT code, with a search for lower electronic states, 2 runs (2 atoms): 60 to 90 s each on 8 vCPUs (AMD EPYC).", "ωB97M-V single point in our DFT code, with a search for lower electronic states (69 atoms): 72 s on one H100.", "HSE06-D3(BJ) single point of a molecule in our DFT code, with a search for lower electronic states (3 atoms): 70 s on 16 vCPUs (Intel Xeon).", "ωB97M-V single point of a molecule in our DFT code, with a search for lower electronic states (3 atoms): 181 s on 16 vCPUs (AMD EPYC 9755).", "HSE06-D3(BJ) single point of a molecule in our DFT code, with a search for lower electronic states (3 atoms): 15 s on one H200.", "ωB97M-V single point of a molecule in our DFT code, with a search for lower electronic states (3 atoms): 23 s on one H200.", "r²SCAN+rVV10 single point of the bulk crystal in our DFT code, with a search for lower electronic states (3 atoms): 7 s on 16 vCPUs (AMD EPYC).", "rev-vdW-DF2 single point of the bulk crystal in our DFT code, with a search for lower electronic states (3 atoms): 6 s on 16 vCPUs (AMD EPYC).", "RPBE single point of the bulk crystal in our DFT code, with a search for lower electronic states (3 atoms): 6 s on 16 vCPUs (AMD EPYC).", "HSE06-D3(BJ) single point of the bulk crystal in our DFT code, with a search for lower electronic states (3 atoms): 14 s on one H100.", "ωB97M-V single point of the bulk crystal in our DFT code, with a search for lower electronic states (3 atoms): 23 s on one H200."]}